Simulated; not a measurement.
{"step": "(Cp)* → cyclo[CCHCHCHCH]* + H*", "abbreviations": {"Cp": "cyclopentadienyl, C5H5"}, "face": "CoSi₂(111)", "about": "Part of a network of reactions for the thermal atomic layer deposition of CoSi2 on itself. The slab was cut from the crystal at rev-vdW-DF2's lattice (a = 5.349 Å), and is 10.7 Å thick, with its lowest 50% of atoms held and Si outermost. In rev-vdW-DF2 it had the lowest surface energy of 18 endings of 9 low-index faces that aren't polar, each in its smallest cell, at chemical potentials midway between those of the film's equilibria with its two neighbouring solids. In rev-vdW-DF2's tests of this slab with Cl, CO and an adatom, a finer k-mesh than the energies' moved an energy of adsorption by up to 0.02 eV (1.6%), a wider cell (where the site was the same) by 0.01 eV (1.2%), and more held layers by 0.09 eV (7.5%), where the percentages are of those energies' mean size.", "method": "Plane-wave PAW DFT in our DFT code. rev-vdW-DF2 made the structures and vibrations, from starts that learned potentials proposed, and r²SCAN+rVV10, optB88-vdW and RPBE are single points on those structures. optB88-vdW is close kin to rev-vdW-DF2, so their agreement shows little, and RPBE has no dispersion, so it binds large fragments too weakly. A star marks what is adsorbed. Each fragment is alone in its cell on a clean face, where a film that grows is crowded and rough. Energies are electronic, with no zero-point energy unless they say so. The slab is Co36Si72, with its lowest 54 atoms held, in a cell of 1.12 nm² by 30 Å, with a dipole correction. Its k-mesh is 2×2 shifted for structures and 3×3 shifted for energies, which are extrapolated from a Gaussian smearing of 0.2 eV. Each energy had a search for lower electronic states. rev-vdW-DF2's also tested for a magnet, and the other methods have spin only where it found one. Wavenumbers are with the slab held still, so by the reduced mass the stretch of a bond to one of its atoms is too low, by up to about half where that atom is much the lighter. Reactants and products are each at their lowest found, and apart, from runs that aren't among those timed here. Atoms count as bonded within 1.22 times the sum of their covalent radii plus 0.1 Å, and hollows of different stacking aren't told apart.", "search": "The learned potential PET-MAD began 18 scans and 40 guesses with the bonds half made, and refined the lowest, which it also tried at 24 other places. Another learned potential climbed from 32 copies of the lowest tops. DFT tried 3 of the lowest paths, and a lower one may exist. Moves between sites and conformers are taken to be faster than the step. One calculator jumped between all these structures, which is the likely cause of any warning on its trajectory's energy.", "known_errors": ["Against 15 barriers of small molecules on Ru, Rh, Ir and NiAl, derived from measurements (three are those of functionals that match molecular beams, one of them RPBE), the mean absolute error was 0.41 eV (46% of the mean size) in rev-vdW-DF2, 0.50 (55%) in r²SCAN+rVV10, 0.35 (39%) in optB88-vdW and 0.16 (18%) in RPBE. On average rev-vdW-DF2 put the 7 from the gas 0.56 eV (77%) too low, the 5 splittings on the surface 0.29 eV (31%) too low and the 3 recombinations 0.28 eV (22%) too high. In rev-vdW-DF2, 29 differences between them of over 0.2 eV (0.87 on average) were 58% off, and 86% had the right sign. So rev-vdW-DF2 missed our pass mark (0.2 eV and 25%, with differences under 50% off and 85% right in sign). RPBE met it. Trends between faces are barely tested. No measured case had a halogen, a precursor or a large ligand, or was on Mo or a silicide.", "A random 162 steps were searched again on PET-MAD alone, about three times as hard and from another seed. In rev-vdW-DF2 its top was over 0.1 eV lower (about 14% of a typical barrier) in 24, and that much higher in 11. Only 10 of the lower ones were converged saddles that lead to the products, and those were at most 0.5 eV lower.", "As a test of the program alone, VASP made r²SCAN+rVV10 single points on the same structures for 1099 steps of smaller fragments without spin. Its barriers differed from our DFT code's by a mean 0.004 eV (0.6% of their mean size), and by at most 0.03."], "outcome": "The top is a saddle that was converged on DFT's forces, with a negative curvature along its mode. DFT relaxations from its two sides gave the structures before and after it. Those could stop at 0.05 eV/Å, so either may be a shelf and no true minimum.", "top_above_the_reactants_eV": {"rev-vdW-DF2": 0.85, "r²SCAN+rVV10": 0.95, "optB88-vdW": 0.81, "RPBE": 0.66, "range": "0.29 eV, 35% of their mean size (0.14 eV without RPBE)"}, "reaction_energy_eV": {"rev-vdW-DF2": -0.11, "r²SCAN+rVV10": -0.14, "optB88-vdW": -0.13, "RPBE": -0.15, "range": "0.04 eV, 30% of their mean size (0.03 eV without RPBE)", "signs": "agree"}, "rates": {"about": "By transition-state theory, at kT/h over the highest in free energy of the top and the two sides, with no tunnelling, diffusion or count of equivalent paths. Where two fragments meet, a constant is per site, and is to be multiplied by both coverages. The adsorbate's atoms vibrate harmonically on a rigid slab, with imaginary modes and those under 50 cm⁻¹ raised to that, which understates the entropy of what is loosely bound.", "°C": [200, 300, 400], "forward": {"rev-vdW-DF2_zero_point_change_to_the_top_eV": -0.15, "rev-vdW-DF2_prefactor_over_the_top_at_300_°C_per_s": "2.8e+13", "log10_rate_constant_per_s": {"rev-vdW-DF2": [5.9, 7.3, 8.3], "r²SCAN+rVV10": [4.9, 6.4, 7.6], "optB88-vdW": [6.3, 7.7, 8.6], "RPBE": [7.9, 9.0, 9.7], "range": [3.0, 2.6, 2.1], "range_without_RPBE": [1.4, 1.3, 1.0]}}, "backward": {"rev-vdW-DF2_zero_point_change_to_the_top_eV": -0.04, "rev-vdW-DF2_prefactor_over_the_top_at_300_°C_per_s": "2.2e+13", "log10_rate_constant_per_s": {"rev-vdW-DF2": [3.4, 5.2, 6.4], "r²SCAN+rVV10": [2.0, 4.0, 5.5], "optB88-vdW": [3.6, 5.3, 6.6], "RPBE": [5.0, 6.5, 7.6], "range": [3.0, 2.5, 2.1], "range_without_RPBE": [1.6, 1.3, 1.1]}}}, "in_rev-vdW-DF2": {"apart": {"(Cp)*": "C to 1 Si; C to 1 Co and 1 Si (×2)", "cyclo[CCHCHCHCH]*": "C to 1 Co and 1 Si; C to 1 Si", "H*": "H to 1 Co and 1 Si"}, "along_the_path": {"before": {"eV_against_the_top_on_the_structures_mesh": -0.27, "parting_C5–H6_Å": 1.15, "bonded": "C to 1 Co and 1 Si"}, "top": {"eV_against_the_top_on_the_structures_mesh": 0.0, "parting_C5–H6_Å": 1.58, "bonded": "C to 1 Co and 1 Si; H to 1 Co"}, "after": {"eV_against_the_top_on_the_structures_mesh": -0.18, "parting_C5–H6_Å": 2.21, "bonded": "C to 1 Co and 1 Si; H to 1 Co and 1 Si"}}, "at_the_top": {"bonds_to_the_slab_Å": {"C5–Si(s)": [1.89], "C5–Co(s)": [2.16], "H6–Co(s)": [1.55]}, "own_bonds_Å": {"C1–C3": 1.37, "C3–C5": 1.47, "C5–C7": 1.48, "C1–C9": 1.45, "C7–C9": 1.37}, "bader_charge_e": -0.84, "bader_charges_e": {"C1": -0.03, "C3": -0.06, "C5": -0.76, "C7": -0.06, "C9": -0.03}, "work_function_eV": {"clean": 5.15, "with_it": 4.81}, "d_band_centre_of_the_bonded_atoms_when_clean_eV": -1.26, "largest_move_of_a_slab_atom_Å": 0.27, "wavenumbers_cm-1": "754i 63 72 130 193 230 304 433 570 625 696 724 796 833 880 898 968 1021 1062 1111 1120 1265 1368 1399 1515 1718 3111 3120 3132 3138", "structure_Å": "C1 0.00 0.00 3.66; H2 -0.31 0.57 4.54; C3 -0.19 0.37 2.36; H4 -0.69 1.27 2.01; C5 0.33 -0.70 1.49; H6 1.79 -0.31 1.04; C7 0.87 -1.71 2.42; H8 1.35 -2.64 2.11; C9 0.66 -1.29 3.70; H10 0.92 -1.83 4.60; Co(s) 1.24 -0.18 -0.41; Si(s) -0.76 -1.33 0.08"}}, "run_times": ["a search for a fragment's poses with the learned potential PET-MAD (118 atoms): 837 s on 16 vCPUs (AMD EPYC).", "a search for a step's saddles with the learned potential PET-MAD (118 atoms): 2,764 s on 16 vCPUs (AMD EPYC).", "rev-vdW-DF2 search for a saddle and its ends in our DFT code, with the learned potential PET-MAD choosing the steps (118 atoms): 1,367 s on 16 vCPUs (AMD EPYC).", "rev-vdW-DF2 relaxation of a slab in our DFT code (108 atoms): 32 s on 16 vCPUs (AMD EPYC).", "rev-vdW-DF2 single point on a slab in our DFT code, with a search for lower electronic states, 3 runs (108 to 118 atoms): 27 to 900 s each on 16 vCPUs (AMD EPYC, Intel Xeon).", "r²SCAN+rVV10 single point on a slab in our DFT code, with a search for lower electronic states, 2 runs (108 to 118 atoms): 159 to 330 s each on 16 vCPUs (AMD EPYC).", "optB88-vdW single point on a slab in our DFT code, with a search for lower electronic states, 2 runs (108 to 118 atoms): 43 to 85 s each on 16 vCPUs (AMD EPYC).", "RPBE single point on a slab in our DFT code, with a search for lower electronic states, 2 runs (108 to 118 atoms): 38 to 57 s each on 16 vCPUs (AMD EPYC).", "searches for saddles and their ends with a learned potential, and not DFT (118 atoms): 28 s on one shared H100.", "rev-vdW-DF2 force constants of an adsorbate by finite differences in our DFT code, 2 runs (118 atoms): 790 to 863 s each on 16 vCPUs (AMD EPYC)."]}